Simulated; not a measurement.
{"formula": "OsHCl6", "space_group": "P-1", "property": "magnetocrystalline anisotropy and orbital moments", "method": {"name": "r²SCAN with spin–orbit coupling, in the projected form, by second variation", "program": "dft", "known_error": "Our tests hardly cover such a crystal, and so don't give its error. r²SCAN has no unique form for spins that can tilt. On 60 random magnets with small cells, in the DFT code but with older PAW data and coarser k-meshes, the spin–orbit part in its multicollinear form, which we trust less, differed from the projected form's by a median of 21%, and had the other sign for 6. In the projected form, second variation came within 10% of self-consistent runs for 56 of the 58 of those that had both."}, "notes": ["These values belong to the calculated collinear order, which may well not be the real one, and another order would have others.", "With 4d and 5d ions we have set three insulators against measurements, whose sizes are uncertain by a factor of two or three. For SrRu₂O₆ and NaOsO₃ r²SCAN gave the measured easy axis, but a smaller size, by up to about five times, or fifteen with canting left out. For (NH₄)₂ReF₆, with rubidium standing in for its ammonium, it gave about twice the size that a powder's susceptibility suggests, and the other sign.", "The anisotropy is for 0 K, and includes the dipolar energy. We haven't tested the orbital moments against measurements.", "An element's sites are numbered as they come in the structure.", "The remaining notes are on the crystal's structure and ground state.", "Without a U, the gap in r²SCAN+rVV10 of a compound with moments on an open d shell can be several times too narrow.", "The magnetic orders were compared without spin–orbit coupling, which is strong on Os, and can change which is lowest.", "r²SCAN+rVV10 can choose the wrong magnetic order, or give one to a crystal that really has none."], "caution": "Some of these results are doubtful; see the notes after them.", "structure": {"cell": {"a": 6.037, "b": 6.112, "c": 6.705, "alpha": 88.5, "beta": 61.13, "gamma": 59.13}, "sites": [["Os", "1a", 0, 0, 0], ["H", "1d", 0.5, 0, 0], ["Cl", "2i", 0.1433, 0.233, 0.7594], ["Cl", "2i", 0.1865, 0.0681, 0.216], ["Cl", "2i", 0.4725, 0.6155, 0.7483]], "relaxed_in": "r²SCAN+rVV10", "starting_structure": "a calculated one from the Open Quantum Materials Database"}, "values": {"anisotropy_constant_MJ_per_m3": 0.23, "anisotropy_energy_meV_per_magnetic_atom": 0.26, "easy_axis": "[−0.15 0.70 1]", "hard_axis": "[−0.14 1 −0.48]", "direction_is_clear_of_the_known_error": null, "orbital_moments_μB": {"spins along [−0.15 0.70 1]": {"Os": -0.008, "Cl1": 0.027, "Cl3": 0.018}, "spins along [1 −0.41 −0.41]": {"Os": -0.028, "Cl1": 0.027, "Cl3": 0.0}}}, "ground_state": {"method": "r²SCAN+rVV10", "program": "dft", "energy_above_hull_meV_per_atom": 23, "magnetic_order": "antiferromagnetic"}, "notes_on_the_results": {"notes": ["In the calculated order, spins are opposed in all of the Os–Os pairs at 5.99 Å and in all at 6.04 Å. The real crystal's pattern can be another.", "These values may be far off, even in sign, since it is an insulator whose Os has a d orbital of the minority spin that is 51% full.", "Spin–orbit coupling is added to the collinear state by second variation. In r²SCAN the spin moments within atomic spheres are Os ±1.49, Cl1 ±0.16, Cl3 ±0.15 μB. Without spin–orbit coupling, and on a rough k-mesh, the gap is about 0.8 eV.", "The easiest direction comes out as [−0.15 0.70 1]. Spins along [1 −0.41 −0.41] cost 0.256 meV per magnetic atom more, and along [−0.14 1 −0.48], the hardest, 3.181. The barrier between the first two is K = 0.231 MJ/m³. In our tests on insulators semilocal functionals have missed by as much as this K, so which direction is easiest is in some doubt.", "In meV per magnetic atom, the energy along [1 −0.41 −0.41] less that along [−0.15 0.70 1] is made of +0.254 from spin–orbit coupling in second variation and +0.002 from the dipolar fields between the atoms (without a sample's shape). Half the change in each element's spin–orbit energy is Os −2.674, H +0.000, Cl +1.007. That splits what two elements cause together equally between them, and would add up to the first part if second order were exact. Here the shares add up to −1.667, which is far from it, so they are at best a rough guide to which element causes the anisotropy.", "Orbital moments are means over a site's atoms, projected on orthogonalised (Löwdin) atomic orbitals, in second variation, and positive where parallel to the atom's spin.", "The elements' parts add up to far more than the first part, as second order isn't enough, so second variation may be far off a self-consistent result.", "The dipolar part is summed over the spin density of the run without spin–orbit coupling. It leaves out each atom's field on itself, taking an atom to be all the points that lie nearest to it. With touching spheres as the atoms, it would be +0.003 meV per magnetic atom, in place of +0.002.", "In its projected form, r²SCAN sees the spin density only along the direction that is being tested, so a tilt of the spins away from that direction has no exchange field.", "By the DFT code's own check, second variation's spin–orbit part may be off even in sign, through terms of higher order in the coupling or too coarse a k-mesh.", "The finest k-mesh has 384 points, with a smearing of 0.05 eV. The directions are compared by their free energies at that smearing. The PAW data and the cutoff, of 594 eV, are the defaults of the DFT code."]}, "run_times": {"this_property": ["r²SCAN single point (16 atoms, 48 k-points, spin-polarised): 24 s on 4 vCPUs (Intel Xeon).", "NumPy and SciPy, dipolar sum over the spin density: 10 s on 4 vCPUs (Intel Xeon).", "r²SCAN single point with force-theorem magnetic anisotropy, continued from the converged state, 2 runs (16 atoms, 48 k-points, spin-polarised): 80 s and 4.5 min (384-point k-mesh for the non-self-consistent bands) on 4 vCPUs (Intel Xeon).", "Together these used 25 vCPU-minutes."]}}